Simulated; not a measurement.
{"formula": "PbHfO3", "space_group": "Pbam", "property": "the elastic constants, and the bulk, shear and Young's moduli", "method": {"name": "small strains, starting from the crystal as relaxed in BEEF-vdW", "program": "VASP 6.6.1", "run_in": "BEEF-vdW", "as_run": ["VASP strained the relaxed crystal, in BEEF-vdW."], "in_general": "The cell is strained slightly along each independent direction, its atoms are relaxed, and the elastic constants are read from the stresses, in the ground state's own method and magnetic order. The moduli are Hill's means for a dense polycrystal at 0 K. They say how a perfect crystal gives at first, and nothing of when it yields or breaks. Our DFT code, VASP or ABINIT gives the forces and stresses, and our own scripts fit the constants to them. Outside our DFT code they also relax the atoms, and they correct VASP's stress for its cutoff."}, "notes": ["VASP strained the relaxed crystal, in BEEF-vdW."], "structure": {"cell": {"a": 5.923, "b": 11.84, "c": 8.286}, "sites": [["Pb", "4g", 0.2113, 0.1297, 0], ["Pb", "4h", 0.2082, 0.1241, 0.5], ["Hf", "8i", 0.2425, 0.3759, 0.2504], ["O", "4e", 0, 0, 0.2902], ["O", "4f", 0, 0.5, 0.2706], ["O", "4g", 0.2126, 0.902, 0], ["O", "4h", 0.2331, 0.8465, 0.5], ["O", "8i", 0.0229, 0.2416, 0.2217]], "relaxed_in": "BEEF-vdW", "starting_structure": "a measured one from the Crystallography Open Database"}, "values": {"bulk_modulus_in_GPa": 122, "shear_modulus_in_GPa": 75, "Young's_modulus_in_GPa": 187}, "notes_on_the_results": {"notes": ["Elastic constants in GPa (atoms relaxed under strains of about 1%, x along a and y in the plane of a and b): C₁₁ = 189, C₁₂ = 75.5, C₁₃ = 55.2, C₂₂ = 253, C₂₃ = 81.8, C₃₃ = 241, C₄₄ = 73.5, C₅₅ = 68.5, C₆₆ = 79.1.", "A polycrystal, by Hill's mean: bulk modulus 122 GPa, shear modulus 75.2 GPa, Young's modulus 187 GPa, Poisson's ratio 0.24."]}, "run_times": {"this_calculation": ["The learned potential PET-OMat, finite-difference Hessian to precondition DFT's relaxation, 7 runs (40 atoms): 13 to 20 s each on 4 vCPUs, summing to 2.2 min.", "VASP, BEEF-vdW relaxation in a fixed cell for the elastic constants, 7 runs (40 atoms, 36 k-points): from 12 min (2 steps) to 42 min (4 steps) on 32 vCPUs, summing to 3.1 h.", "Together these used 98 vCPU-hours."]}}